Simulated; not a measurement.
{"formula": "Nb5Ge2Sb", "space_group": "I4/mcm", "property": "Bader charges", "method": {"name": "r²SCAN, with Bader's analysis of the density", "program": "our DFT code", "known_error": "In our tests on over 100 crystals, our DFT code's and VASP's mean charges of an element differed by 0.01 e in the median, and by about 0.3 e at most, in perchlorates, where our DFT code's match a calculation with all the electrons."}, "notes": ["A Bader charge is not an oxidation state: in a salt it's usually smaller, and in an alloy it also counts how the atoms share the space.", "Our own script averages the atoms' charges, and gives any maximum of the density on a bond between two like atoms of a non-metal or metalloid to those atoms.", "Electrons between the atoms, as in an electride, count as an atom's unless the density has a maximum there.", "The values leave out spin–orbit coupling."], "structure": {"cell": {"a": 6.812, "c": 12.137}, "sites": [["Nb", "4c", 0, 0, 0], ["Nb", "16l", 0.1588, 0.6588, 0.1472], ["Ge", "8h", 0.3628, 0.8628, 0], ["Sb", "4a", 0, 0, 0.25]], "relaxed_in": "r²SCAN", "starting_structure": "a calculated one from the Alexandria database"}, "values": {"mean_charges_e": {"Nb": 0.72, "Ge": -1.16, "Sb": -1.28}, "mean_basin_volumes_Å3": {"Nb": 16.2, "Ge": 17.8, "Sb": 24.0}}, "ground_state": {"method": "r²SCAN", "program": "our DFT code", "energy_above_hull_meV_per_atom": 28, "magnetic_order": "none"}, "run_times": {"this_property": ["Our DFT code, r²SCAN single point with Bader charges (16 atoms, 300 k-points): 52 s on 4 vCPUs (Intel Xeon)."]}}